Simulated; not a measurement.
{"formula": "TaMnCoAl", "space_group": "F-43m", "property": "Pockels effect", "method": {"name": "r²SCAN perturbation theory for χ⁽²⁾, the Raman tensors, the Born charges and the vibrations at Γ, in a clamped cell at 0 K and at low optical frequency", "program": "The DFT code, with our own scripts for combining those by Veithen, Gonze and Ghosez's formula", "known_error": "The error of these figures isn't known, since our tests against measurement counted no such run."}, "notes": ["A direction in square brackets is a lattice vector's.", "The values leave out spin–orbit coupling.", "The remaining notes are on the crystal's structure and ground state.", "r²SCAN puts the magnetic metals Cr, Fe and Co too low in energy beside many of their compounds, so one that has been made can seem unstable, most of all where that element is among its competing phases.", "In an intermetallic compound, boride, carbide or silicide of a transition metal, the gap in r²SCAN can be too wide as well as too narrow."], "caution": "Some of these results are doubtful; see the notes after them.", "structure": {"cell": {"a": 5.898}, "sites": [["Ta", "4a", 0, 0, 0], ["Mn", "4c", 0.25, 0.25, 0.25], ["Co", "4d", 0.75, 0.75, 0.75], ["Al", "4b", 0.5, 0.5, 0.5]], "relaxed_in": "r²SCAN", "starting_structure": "a calculated one from the Open Quantum Materials Database"}, "values": {"largest_r_pm_per_V": null, "largest_n3r_pm_per_V": null, "largest_n3r_over_the_permittivity_along_the_field_pm_per_V": null}, "ground_state": {"method": "r²SCAN", "program": "dft", "energy_above_hull_meV_per_atom": 59, "magnetic_order": "none"}, "notes_on_the_results": {"notes": ["This run failed a check, so its figures are only in these notes, as calculated, and aren't given as values. In r²SCAN the least direct gap is only 0.55 eV, under our limit of 0.7 eV, below which a response of third order depends strongly on the gap, and may not be converged.", "The electrons' response keeps r²SCAN's own gap, which is about 0.4 eV on its k-mesh, though a mesh can miss the band edges. The cell is clamped, as above its acoustic resonances, so the part that a piezoelectric strain adds is left out.", "r in pm/V, with its electrons' and its ions' parts in brackets, and x, y and z along a, b and c: r₄₁ = +0.18 (+0.54, −0.36), and symmetry gives the rest.", "The largest coefficient for any polarisation of the light and direction of the field is 0.21 pm/V, for light polarised along [111] and a field along [111]. The clamped permittivity along that field is 54.1.", "Of that coefficient, taken as positive, the electrons give +0.62 pm/V and the ions −0.41. The ions' largest part comes from the vibration at 214 cm⁻¹ (−0.45 pm/V, with its kinetic energy 42% on Ta, 36% on Co and 18% on Mn).", "The electrons' refractive index n at low frequency is 5.621. A field E changes the refractive index n by −n³rE/2.", "The product n³r reaches 37.4 pm/V, for about the same light and field as r.", "The ratio of n³r to the clamped permittivity along the field reaches 0.69 pm/V, for about the same light and field as r."]}, "run_times": {"this_property": ["r²SCAN DFPT Raman tensors and χ⁽²⁾ with their ground state (4 atoms, 6×6×6 k-mesh, 10×10×10 k-mesh for the density and further k-points of its own for the field's response): 22 s on 16 vCPUs (AMD EPYC).", "r²SCAN DFPT Γ-point phonons, permittivity and Born charges with their ground state (4 atoms, 9×9×9 k-mesh, further k-points of its own for the field's response): 42 s on 4 vCPUs (Intel Xeon).", "Together these used 8.7 vCPU-minutes."]}}